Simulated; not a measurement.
{"formula": "MnV3(PO4)6", "space_group": "P1", "property": "electric field gradients and quadrupole couplings", "method": {"name": "r²SCAN+U (U = 1.7 eV on Mn and 1 eV on V)", "program": "dft", "known_error": "In our tests on 74 crystals, none a known magnet or with a U, 83 quadrupole couplings lay typically 10% from the measured ones, but small ones can be far off, and in four salts with nearly degenerate d orbitals Fe's Mössbauer splittings were mostly 1.6 to 3 times too large."}, "notes": ["The gradients are for atoms at rest. Vzz is the tensor's principal value of largest size. A coupling is the size of eQVzz/h, for the isotope's tabulated quadrupole moment Q (Stone, IAEA, INDC(NDS)-0833, 2021). A site's number counts its element's sites in the structure's order.", "The gradients are those of the magnetic state, whose order, uneven filling of the orbitals or slight distortion can give a site a gradient or an asymmetry that the structure's symmetry forbids. Where it makes a site's atoms differ, the largest is given. An NQR line leaves out the hyperfine field of that order, which would split it.", "The remaining notes are on the crystal's structure and ground state.", "In our tests on oxides, the gap in r²SCAN with a U missed measured ones by 0.5 eV on average, and was about as often too wide as too narrow.", "r²SCAN+U can choose the wrong magnetic order, or give one to a crystal that really has none.", "With a U, an order of the d orbitals can distort a crystal far more than it really does."], "caution": "Some of these results are doubtful; see the notes after them.", "values": {"sites": {"Mn": {"Vzz_1e21_V_per_m2": -0.64, "asymmetry": 0.28, "isotope": "55Mn", "quadrupole_coupling_size_MHz": 5.14, "highest_NQR_line_MHz": 1.52}, "V1": {"Vzz_1e21_V_per_m2": 8.41, "asymmetry": 0.04, "Vzz_axis": "towards a neighbouring O", "isotope": "51V", "quadrupole_coupling_size_MHz": 10.6, "highest_NQR_line_MHz": 2.27}, "V2": {"Vzz_1e21_V_per_m2": -0.43, "asymmetry": 0.52, "Vzz_axis": "towards a neighbouring O", "isotope": "51V", "quadrupole_coupling_size_MHz": 0.545, "highest_NQR_line_MHz": 0.113}, "V3": {"Vzz_1e21_V_per_m2": 1.38, "asymmetry": 0.3, "Vzz_axis": "towards a neighbouring O", "isotope": "51V", "quadrupole_coupling_size_MHz": 1.73, "highest_NQR_line_MHz": 0.368}, "P1": {"Vzz_1e21_V_per_m2": -1.82, "asymmetry": 0.88}, "P2": {"Vzz_1e21_V_per_m2": -2.0, "asymmetry": 0.91}, "P3": {"Vzz_1e21_V_per_m2": 2.3, "asymmetry": 0.85}, "P4": {"Vzz_1e21_V_per_m2": 1.07, "asymmetry": 0.26}, "P5": {"Vzz_1e21_V_per_m2": 2.28, "asymmetry": 0.82}, "P6": {"Vzz_1e21_V_per_m2": -2.11, "asymmetry": 0.94}, "O1": {"Vzz_1e21_V_per_m2": 10.1, "asymmetry": 0.27, "isotope": "17O", "quadrupole_coupling_size_MHz": 6.27, "highest_NQR_line_MHz": 1.86}, "O2": {"Vzz_1e21_V_per_m2": 9.93, "asymmetry": 0.33, "isotope": "17O", "quadrupole_coupling_size_MHz": 6.15, "highest_NQR_line_MHz": 1.81}, "O3": {"Vzz_1e21_V_per_m2": 11.3, "asymmetry": 0.36, "isotope": "17O", "quadrupole_coupling_size_MHz": 6.97, "highest_NQR_line_MHz": 2.04}, "O4": {"Vzz_1e21_V_per_m2": 9.71, "asymmetry": 0.16, "isotope": "17O", "quadrupole_coupling_size_MHz": 6.01, "highest_NQR_line_MHz": 1.8}, "O5": {"Vzz_1e21_V_per_m2": 9.61, "asymmetry": 0.04, "isotope": "17O", "quadrupole_coupling_size_MHz": 5.95, "highest_NQR_line_MHz": 1.78}, "O6": {"Vzz_1e21_V_per_m2": 11.3, "asymmetry": 0.41, "isotope": "17O", "quadrupole_coupling_size_MHz": 7.0, "highest_NQR_line_MHz": 2.04}, "O7": {"Vzz_1e21_V_per_m2": 11.4, "asymmetry": 0.33, "isotope": "17O", "quadrupole_coupling_size_MHz": 7.07, "highest_NQR_line_MHz": 2.08}, "O8": {"Vzz_1e21_V_per_m2": 10.2, "asymmetry": 0.11, "isotope": "17O", "quadrupole_coupling_size_MHz": 6.34, "highest_NQR_line_MHz": 1.9}, "O9": {"Vzz_1e21_V_per_m2": 9.38, "asymmetry": 0.15, "isotope": "17O", "quadrupole_coupling_size_MHz": 5.81, "highest_NQR_line_MHz": 1.73}, "O10": {"Vzz_1e21_V_per_m2": 9.75, "asymmetry": 0.32, "isotope": "17O", "quadrupole_coupling_size_MHz": 6.03, "highest_NQR_line_MHz": 1.77}, "O11": {"Vzz_1e21_V_per_m2": 9.94, "asymmetry": 0.17, "isotope": "17O", "quadrupole_coupling_size_MHz": 6.15, "highest_NQR_line_MHz": 1.84}, "O12": {"Vzz_1e21_V_per_m2": 9.61, "asymmetry": 0.09, "isotope": "17O", "quadrupole_coupling_size_MHz": 5.95, "highest_NQR_line_MHz": 1.78}, "O13": {"Vzz_1e21_V_per_m2": 9.5, "asymmetry": 0.11, "isotope": "17O", "quadrupole_coupling_size_MHz": 5.88, "highest_NQR_line_MHz": 1.76}, "O14": {"Vzz_1e21_V_per_m2": 9.39, "asymmetry": 0.16, "isotope": "17O", "quadrupole_coupling_size_MHz": 5.81, "highest_NQR_line_MHz": 1.73}, "O15": {"Vzz_1e21_V_per_m2": 9.62, "asymmetry": 0.1, "isotope": "17O", "quadrupole_coupling_size_MHz": 5.96, "highest_NQR_line_MHz": 1.78}, "O16": {"Vzz_1e21_V_per_m2": 10.1, "asymmetry": 0.16, "isotope": "17O", "quadrupole_coupling_size_MHz": 6.25, "highest_NQR_line_MHz": 1.87}, "O17": {"Vzz_1e21_V_per_m2": 10.4, "asymmetry": 0.16, "isotope": "17O", "quadrupole_coupling_size_MHz": 6.44, "highest_NQR_line_MHz": 1.92}, "O18": {"Vzz_1e21_V_per_m2": 9.29, "asymmetry": 0.11, "isotope": "17O", "quadrupole_coupling_size_MHz": 5.75, "highest_NQR_line_MHz": 1.72}, "O19": {"Vzz_1e21_V_per_m2": 9.36, "asymmetry": 0.19, "isotope": "17O", "quadrupole_coupling_size_MHz": 5.8, "highest_NQR_line_MHz": 1.73}, "O20": {"Vzz_1e21_V_per_m2": 11.2, "asymmetry": 0.44, "isotope": "17O", "quadrupole_coupling_size_MHz": 6.93, "highest_NQR_line_MHz": 2.01}, "O21": {"Vzz_1e21_V_per_m2": 10.0, "asymmetry": 0.15, "isotope": "17O", "quadrupole_coupling_size_MHz": 6.19, "highest_NQR_line_MHz": 1.85}, "O22": {"Vzz_1e21_V_per_m2": 11.4, "asymmetry": 0.33, "isotope": "17O", "quadrupole_coupling_size_MHz": 7.04, "highest_NQR_line_MHz": 2.07}, "O23": {"Vzz_1e21_V_per_m2": 11.3, "asymmetry": 0.39, "isotope": "17O", "quadrupole_coupling_size_MHz": 6.97, "highest_NQR_line_MHz": 2.03}, "O24": {"Vzz_1e21_V_per_m2": 9.51, "asymmetry": 0.18, "isotope": "17O", "quadrupole_coupling_size_MHz": 5.88, "highest_NQR_line_MHz": 1.75}}}, "structure": {"cell": {"a": 8.223, "b": 8.242, "c": 8.581, "alpha": 61.38, "beta": 61.39, "gamma": 60.1}, "sites": [["Mn", "1a", 0, 0, 0], ["V", "1a", 0.2933, 0.2833, 0.1342], ["V", "1a", 0.5073, 0.5082, 0.482], ["V", "1a", 0.7858, 0.7793, 0.651], ["P", "1a", 0.1148, 0.389, 0.8166], ["P", "1a", 0.1772, 0.892, 0.3104], ["P", "1a", 0.3917, 0.6781, 0.8166], ["P", "1a", 0.6241, 0.1767, 0.3096], ["P", "1a", 0.6768, 0.1119, 0.819], ["P", "1a", 0.8941, 0.6196, 0.3125], ["O", "1a", 0.0198, 0.8281, 0.4922], ["O", "1a", 0.0969, 0.4652, 0.2751], ["O", "1a", 0.1302, 0.1875, 0.8401], ["O", "1a", 0.1351, 0.398, 0.9803], ["O", "1a", 0.162, 0.0922, 0.289], ["O", "1a", 0.1666, 0.8768, 0.1448], ["O", "1a", 0.1857, 0.8335, 0.8483], ["O", "1a", 0.2719, 0.4515, 0.6346], ["O", "1a", 0.3794, 0.737, 0.3317], ["O", "1a", 0.4165, 0.481, 0.9694], ["O", "1a", 0.4476, 0.6496, 0.6297], ["O", "1a", 0.4623, 0.1707, 0.2724], ["O", "1a", 0.4857, 0.1155, 0.9815], ["O", "1a", 0.5458, 0.7512, 0.7926], ["O", "1a", 0.5497, 0.3765, 0.3359], ["O", "1a", 0.6383, 0.2768, 0.6389], ["O", "1a", 0.6536, 0.0144, 0.4905], ["O", "1a", 0.7397, 0.549, 0.3336], ["O", "1a", 0.7529, 0.9132, 0.7864], ["O", "1a", 0.8166, 0.1682, 0.1458], ["O", "1a", 0.8349, 0.6448, 0.5003], ["O", "1a", 0.8358, 0.1286, 0.8475], ["O", "1a", 0.8673, 0.8184, 0.1561], ["O", "1a", 0.9107, 0.5457, 0.7993]], "relaxed_in": "r²SCAN+U (U = 1.7 eV on Mn and 1 eV on V)", "starting_structure": "a calculated one from the Materials Project"}, "ground_state": {"method": "r²SCAN+U", "program": "dft", "energy_above_hull_meV_per_atom": 34, "magnetic_order": "ferromagnetic", "kind_of_order_is_decided_in_this_method": false}, "notes_on_the_results": {"notes": ["By Löwdin's projections, V1's d orbitals hold 3.02 electrons, and dxy + dx²−y² − (dxz + dyz)/2 − dz² is +0.62, with z along the axis of Vzz; V2's d orbitals hold 3.04 electrons, and dxy + dx²−y² − (dxz + dyz)/2 − dz² is −0.02, with z along the axis of Vzz; V3's d orbitals hold 3.04 electrons, and dxy + dx²−y² − (dxz + dyz)/2 − dz² is +0.02, with z along the axis of Vzz. These counts move charge from anions to cations, so they compare only between sites with like neighbours, and to about 0.03 electron. A positive imbalance makes Vzz more positive, but uneven p orbitals, which aren't counted, often outweigh it.", "Where the asymmetry is near 1, Vzz's sign and axis say little.", "The remaining notes are on the crystal's structure and ground state.", "The crystal's relaxation began in space group R3 with 34 atoms in the primitive cell, and didn't keep that symmetry.", "The magnetic order is undecided, since the lowest states are too close to rank with confidence.", "The electrons with a U may settle in several states, and this is the lowest that a search found in this cell."]}, "run_times": {"this_property": ["r²SCAN+U single point with electric field gradients (68 atoms, 60 k-points, spin-polarised): 10 min on 16 vCPUs (AMD EPYC).", "r²SCAN+U single point (68 atoms, 60 k-points, spin-polarised): 15 min on 16 vCPUs (AMD EPYC).", "Together these used 6.6 vCPU-hours."]}}